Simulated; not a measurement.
{"formula": "UWO5", "space_group": "P222_1", "property": "electric field gradients and quadrupole couplings", "method": {"name": "r²SCAN+U (U = 1 eV on uranium and 3 eV on W)", "program": "dft", "known_error": "In our tests on 74 crystals, none a known magnet or with a U, 83 quadrupole couplings lay typically 10% from the measured ones, but small ones can be far off, and in four salts with nearly degenerate d orbitals Fe's Mössbauer splittings were mostly 1.6 to 3 times too large."}, "notes": ["The gradients are for atoms at rest. Vzz is the tensor's principal value of largest size. A coupling is the size of eQVzz/h, for the isotope's tabulated quadrupole moment Q (Stone, IAEA, INDC(NDS)-0833, 2021). A site's number counts its element's sites in the structure's order.", "Spin–orbit coupling is left out, which can move the gradients at and beside U and W. In our tests it moved some heavy elements' by next to nothing, and Bi's in Bi₂Se₃ by over half.", "We haven't compared a gradient at W with measurement, so the known error doesn't cover it.", "The remaining notes are on the crystal's structure and ground state.", "The ground state's moments on uranium are the spins alone, without the orbital moments that spin–orbit coupling brings. The real moments on uranium, and their order, may be quite different, or they may vanish.", "The gap in r²SCAN+U may be too narrow, but a U on Mo or W can also open a gap in a crystal that is really a metal.", "The magnetic orders were compared without spin–orbit coupling, which is strong on W, and can change which is lowest.", "r²SCAN+U can choose the wrong magnetic order, or give one to a crystal that really has none."], "caution": "Some of these results are doubtful; see the notes after them.", "structure": {"cell": {"a": 4.108, "b": 6.438, "c": 7.42}, "sites": [["U", "2c", 0, 0.4589, 0.25], ["W", "2a", 0.9036, 0, 0], ["O", "2a", 0.4819, 0, 0], ["O", "2c", 0, 0.0852, 0.25], ["O", "2d", 0.5, 0.4531, 0.25], ["O", "4e", 0.0078, 0.3, 0.541]], "relaxed_in": "r²SCAN+U (U = 1 eV on uranium and 3 eV on W)", "starting_structure": "a calculated one, made by putting other elements into a structure from the Materials Project or the Crystallography Open Database and relaxing it with the learned potential PET-OMat"}, "values": {"sites": {"U": {"Vzz_1e21_V_per_m2": null}, "W": {"Vzz_1e21_V_per_m2": 39.9, "asymmetry": 0.31}, "O1": {"Vzz_1e21_V_per_m2": 1.08, "asymmetry": 0.65, "isotope": "17O", "quadrupole_coupling_size_MHz": 0.667, "highest_NQR_line_MHz": 0.187}, "O2": {"Vzz_1e21_V_per_m2": 5.32, "asymmetry": 0.43, "isotope": "17O", "quadrupole_coupling_size_MHz": 3.29, "highest_NQR_line_MHz": 0.955}, "O3": {"Vzz_1e21_V_per_m2": 3.08, "asymmetry": 0.01, "Vzz_axis": "along a (towards a neighbouring U)", "isotope": "17O", "quadrupole_coupling_size_MHz": 1.91, "highest_NQR_line_MHz": 0.572}, "O4": {"Vzz_1e21_V_per_m2": 3.31, "asymmetry": 0.82, "isotope": "17O", "quadrupole_coupling_size_MHz": 2.05, "highest_NQR_line_MHz": 0.559}}}, "ground_state": {"method": "r²SCAN+U", "program": "dft", "energy_above_hull_meV_per_atom": 22, "magnetic_order": "ferrimagnetic", "kind_of_order_is_decided_in_this_method": false}, "notes_on_the_results": {"notes": ["In 10²¹ V/m², Vzz comes out as −11.0 (asymmetry 0.82) at U. That isn't given as a value, since the f shell may be partly filled, and this calculation can't be relied on for which of its orbitals are filled.", "By Löwdin's projections, O2's p orbital along the axis of Vzz holds 1.57 electrons, and the two across it 1.70 each on average; O3's p orbital along the axis of Vzz holds 1.46 electrons, and the two across it 1.62 each on average; O4's p orbital along the axis of Vzz holds 1.57 electrons, and the two across it 1.65 each on average. These counts move charge from anions to cations, so they compare only between sites with like neighbours, and to about 0.03 electron. In our tests an imbalance of under 0.2 electron followed the gradient poorly.", "The gradients are those of the magnetic state, whose order, uneven filling of the orbitals or slight distortion can give a site a gradient or an asymmetry that the structure's symmetry forbids. Where it makes a site's atoms differ, the largest is given. Vzz runs from −0.93 to +1.08 at O1, from ±3.18 to 3.31 at O4, from −11.0 to −9.4 at U and from +38.0 to +39.9 at W. An NQR line leaves out the hyperfine field of that order, which would split it.", "Where the asymmetry is near 1, Vzz's sign and axis say little.", "The remaining notes are on the crystal's structure and ground state.", "The magnetic order is undecided, since the runs disagree on how the lowest states rank.", "An order of the f orbitals shifts atoms by up to 0.03 Å, which is averaged out in the structure that is given.", "The electrons with a U may settle in several states, and this is the lowest that a search found in this cell."]}, "run_times": {"this_property": ["r²SCAN+U single point with electric field gradients (28 atoms, 120 k-points, spin-polarised): 4.5 min on 16 vCPUs (Intel Xeon).", "r²SCAN+U single point (28 atoms, 120 k-points, spin-polarised): 2.8 min on 16 vCPUs (AMD EPYC).", "Together these used 2.0 vCPU-hours."]}}